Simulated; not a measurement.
{"step": "Co(tmeda)Cl2* + Si* → Co(tmeda)Cl* + SiCl*", "covered_by": "Si*, 24 in the cell, or 16.1 a nm²", "abbreviations": {"tmeda": "tetramethylethylenediamine, C6H16N2"}, "face": "CoSi₂(111)", "about": "Part of a network of reactions for the thermal atomic layer deposition of CoSi2 on itself. The slab was cut from the crystal at rev-vdW-DF2's lattice (a = 5.349 Å), and is 10.7 Å thick, with its lowest 50% of atoms held and Si outermost. In rev-vdW-DF2 it had the lowest surface energy of 18 endings of 9 low-index faces that aren't polar, each in its smallest cell, at chemical potentials midway between those of the film's equilibria with its two neighbouring solids. In rev-vdW-DF2's tests of this slab with Cl, CO and an adatom, a finer k-mesh than the energies' moved an energy of adsorption by up to 0.02 eV (1.6%), a wider cell (where the site was the same) by 0.01 eV (1.2%), and more held layers by 0.09 eV (7.5%), where the percentages are of those energies' mean size.", "method": "Plane-wave PAW DFT in our DFT code. rev-vdW-DF2 made the structures and vibrations, from starts that learned potentials proposed, and r²SCAN+rVV10, optB88-vdW and RPBE are single points on those structures. optB88-vdW is close kin to rev-vdW-DF2, so their agreement shows little. RPBE has no dispersion, so it binds large fragments too weakly, to the slab and to each other. A star marks what is adsorbed. Energies are electronic, with no zero-point energy unless they say so. PET-MAD ran with D3 dispersion. The slab is Co48Si96, with its lowest 72 atoms held, in a cell of 1.49 nm² by 32.5 Å, with a dipole correction. Its k-mesh is 2×2 shifted for structures and 3×3 shifted for energies, which are extrapolated from a Gaussian smearing of 0.2 eV. Each energy had a search for lower electronic states. rev-vdW-DF2's also tested for a magnet, and the other methods have spin only where it found one. In a bond or a structure the slab's atoms are marked (s) and the layer's (l), and z is from the slab's highest atom under the layer alone. Atoms count as bonded within 1.22 times the sum of their covalent radii plus 0.1 Å, and hollows of different stacking aren't told apart. Wavenumbers are with the slab held still, so by the reduced mass the stretch of a bond to one of its atoms is too low, by up to about half where that atom is much the lighter. The layer is held still too, so the stretch of a heavy atom's bond to one of its light atoms can be several times too low. The layer serves as the surface. Its atoms stay near their places in the lowest arrangement found in which all touch the slab, and none of the slab's moves by over about 1.8 Å. Each energy is taken against that layer alone. Whatever the equation names is added to the whole layer. Whether such a layer would form, or last at a process's temperature, isn't tested here. Each reactant and product is at its lowest found, in a cell of its own with the whole layer.", "the_layer_alone_in_rev-vdW-DF2": {"copies_by_their_bonds": {"Si to 1 Si": 12, "Si to 1 Co and 3 Si": 12}, "contacts_of_bonding_length_between_copies": {"Si–Si": 36}}, "search": "The learned potential PET-MAD began 18 scans and 40 guesses with the bonds half made, and refined the lowest. DFT tried 2 of its lowest paths, and a lower one may exist. Moves between sites are taken to be faster than the step.", "known_errors": ["Against 15 barriers of small molecules on Ru, Rh, Ir and NiAl, derived from measurements (three are those of functionals that match molecular beams, one of them RPBE), the mean absolute error was 0.41 eV (46% of the mean size) in rev-vdW-DF2, 0.50 (55%) in r²SCAN+rVV10, 0.35 (39%) in optB88-vdW and 0.16 (18%) in RPBE. On average rev-vdW-DF2 put the 7 from the gas 0.56 eV (77%) too low, the 5 splittings on the surface 0.29 eV (31%) too low and the 3 recombinations 0.28 eV (22%) too high. In rev-vdW-DF2, 29 differences between them of over 0.2 eV (0.87 on average) were 58% off, and 86% had the right sign. So rev-vdW-DF2 missed our pass mark (0.2 eV and 25%, with differences under 50% off and 85% right in sign). RPBE met it. Trends between faces are barely tested. No measured case had a halogen, a precursor or a large ligand, or was on Mo or a silicide.", "In all 26 whole reactions that were checked against tabulated enthalpies (of metal halides, carbonyls and RuO₄), all four methods put the way from the gaseous precursor to the film too far uphill, by a mean 1.6 to 1.9 eV a molecule (47% to 57% of the mean size). Their spread doesn't show this error, and how it's shared among the steps is unknown.", "That check is of clean faces. Among spectators only two values were checked, water's binding among O on Ru and CO's barrier to burning among O on Rh (with 0.44 of a layer, against the measured 0.5), and the mean absolute error was 0.18 eV (20% of the mean size) in rev-vdW-DF2, 0.33 (37%) in r²SCAN+rVV10, 0.18 (21%) in optB88-vdW and 0.27 (30%) in RPBE. These are too few for a pass.", "A lower arrangement may exist. A fragment that is no step's reactant has seldom had such a start.", "Of 161 random states and tops on covered faces, a search twice as long from another seed found one lower by over 0.1 eV for 29 (18%), by 1.12 eV at most, and only a higher one for 25. It found one for 1 of the 2 that had none.", "In 14 random cases with no spin in the narrower cells, VASP's r²SCAN+rVV10 gave the saddles' heights over their two ends within 0.008 eV of this program's on average (1.0% of their mean size), and 0.04 eV at worst."], "outcome": "On the lowest proposed path DFT couldn't converge this step's saddle, so the barrier is only an estimate, which may be too high or too low. The top is no stationary point: DFT relaxed it with its reacting coordinates held where PET-MAD's path was highest, and with springs on any other bond within the adsorbate that was about to part. ", "in_rev-vdW-DF2": {"apart": {"Si*": "Si to 4 Si"}, "at_the_top": {"bonds_to_the_slab_Å": {"Co1–Si(l)": [2.35], "Cl26–Si(l)": [2.2], "Si28–Si(l)": [2.38, 2.58, 2.9]}, "own_bonds_Å": {"Co1–N6": 2.15, "C2–N6": 1.48, "N6–C7": 1.48, "N6–C11": 1.49, "C11–C14": 1.52, "Co1–N17": 2.21, "C14–N17": 1.48, "N17–C18": 1.48, "N17–C22": 1.48, "Co1–Cl26": 2.53, "Co1–Si28": 2.2, "Cl27–Si28": 2.27}, "bader_charge_e": -0.23, "bader_charges_e": {"Co1": 0.4, "C2": 0.29, "N6": -0.94, "C7": 0.29, "C11": 0.3, "C14": 0.31, "N17": -0.94, "C18": 0.29, "C22": 0.3, "Cl26": -0.71, "Cl27": -0.68, "Si28": 0.58}, "work_function_eV": {"the_layer_alone": 5.13, "with_it": 3.43}, "moment_of_the_cell_μB": 1.33, "structure_Å": "Co1 0.00 0.00 4.98; C2 -0.47 -2.83 6.20; H3 -1.04 -3.46 6.91; H4 0.60 -2.89 6.45; H5 -0.61 -3.23 5.19; N6 -0.96 -1.44 6.26; C7 -2.42 -1.48 6.02; H8 -2.83 -0.46 6.02; H9 -2.62 -1.94 5.05; H10 -2.92 -2.08 6.81; C11 -0.69 -0.88 7.61; H12 -0.95 -1.62 8.39; H13 -1.36 -0.01 7.75; C14 0.76 -0.45 7.74; H15 1.43 -1.29 7.49; H16 0.98 -0.16 8.79; N17 1.06 0.66 6.81; C18 2.52 0.81 6.63; H19 2.97 -0.12 6.30; H20 2.71 1.58 5.87; H21 2.99 1.12 7.59; C22 0.57 1.93 7.39; H23 -0.51 1.90 7.57; H24 0.78 2.76 6.69; H25 1.10 2.13 8.34; Cl26 1.95 -1.55 4.54; Cl27 -1.95 1.97 5.36; Si28 -0.13 1.96 4.00; Si(l) -0.78 -0.20 2.77; Si(l) 2.39 -1.96 2.43; Si(l) 2.39 1.81 2.58; Si(l) -0.78 3.70 2.51"}}, "notes": ["Co(tmeda)Cl2* has no energy on this layer, as no state was found in which both stay whole.", "The equation's Si* is a further atom on the whole layer, which is often bound more weakly than the layer's own, and its coverage isn't the layer's. Handing the same piece to the layer's own atoms is another step, the plain splitting.", "The two faces' tops are bound in unlike ways, so their difference includes a change of path.", "Where a top lies below the reactants or the products, the barrier is only the rise to the higher of those."], "run_times": ["a search for a fragment's layers with the learned potential PET-MAD (179 atoms): 16,302 s on 16 vCPUs (Intel Xeon).", "anneals by molecular dynamics, and relaxations with a learned potential, and not DFT (168 atoms): 153 s on one shared H100.", "relaxations with a learned potential, and not DFT (168 atoms): 1 s on one shared H100.", "rev-vdW-DF2 relaxation of a slab in our DFT code, 2 runs (168 atoms): 102 to 139 s each on 16 vCPUs (AMD EPYC).", "rev-vdW-DF2 single point on a slab in our DFT code, with a search for lower electronic states, 3 runs (168 atoms): 45 to 819 s each on 16 vCPUs (AMD EPYC, Intel Xeon).", "a search for a fragment's poses with the learned potential PET-MAD (195 atoms): 4,820 s on 16 vCPUs (Intel Xeon).", "a search for a step's saddles with the learned potential PET-MAD (196 atoms): 5,525 s on 16 vCPUs (AMD EPYC).", "a run of our DFT code that needed more memory (196 atoms): 20,676 s on 16 vCPUs (Intel Xeon).", "rev-vdW-DF2 search for a saddle and its ends in our DFT code, with the learned potential PET-MAD choosing the steps (196 atoms): 7,596 s on 32 vCPUs (AMD EPYC).", "r²SCAN+rVV10 single point on a slab in our DFT code, with a search for lower electronic states (168 atoms): 731 s on 16 vCPUs (Intel Xeon).", "optB88-vdW single point on a slab in our DFT code, with a search for lower electronic states (168 atoms): 122 s on 16 vCPUs (AMD EPYC).", "RPBE single point on a slab in our DFT code, with a search for lower electronic states (168 atoms): 120 s on 16 vCPUs (AMD EPYC).", "rev-vdW-DF2 single point on a slab in our DFT code, with a search for lower electronic states (196 atoms): 443 s on 32 vCPUs (AMD EPYC).", "r²SCAN+rVV10 single point on a slab in our DFT code, with a search for lower electronic states (196 atoms): 1,945 s on 32 vCPUs (Intel Xeon).", "optB88-vdW single point on a slab in our DFT code, with a search for lower electronic states (196 atoms): 1,161 s on 32 vCPUs (Intel Xeon).", "RPBE single point on a slab in our DFT code, with a search for lower electronic states (196 atoms): 1,255 s on 32 vCPUs (Intel Xeon).", "rev-vdW-DF2 force constants of an adsorbate by finite differences in our DFT code, 5 runs (196 atoms): 2,804 to 8,000 s each on 16 vCPUs (Intel Xeon)."]}